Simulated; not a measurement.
{"formula": "MoNi6Cu", "space_group": "P4/mmm", "property": "relaxed structure and formation energy", "method": {"name": "r²SCAN", "program": "dft", "known_error": "On magnetic metals in our tests, it missed measured formation enthalpies by 0.08 eV per atom and volumes by 2% on average. Its competing phases and elements may have used any of our builds. Put on one zero, their energies agreed within 0.13 meV per atom in nine of ten, but about one magnetic run in fifty ended in another state."}, "notes": ["A learned potential took the relaxation's first steps, and DFT finished it. No distortion of lower symmetry was looked for, except any that an order of spins or orbitals brings, so the crystal may be unstable against one.", "The hull is built from a list of measured and predicted phases of these elements, in the same method. Most of those were relaxed by a learned potential and then loosely by DFT, which in a few left the potential's cell as it was.", "In our tests the cohesive energies of 22 transition metals missed by 0.4 eV per atom on average, and a compound carries its elements' errors in proportion.", "The states at the Fermi level are averaged over about 0.1 eV.", "A label such as Ni1 counts that element's sites, in the structure's order.", "The formation energy is relative to bcc Mo, ferromagnetic fcc Ni and fcc Cu.", "Our list of phases has no other structure of this formula, so none was compared."], "caution": "Some of these results are doubtful; see the notes after them.", "structure": {"cell": {"a": 3.569, "c": 6.973}, "sites": [["Mo", "1a", 0, 0, 0], ["Ni", "1c", 0.5, 0.5, 0], ["Ni", "1d", 0.5, 0.5, 0.5], ["Ni", "4i", 0, 0.5, 0.2516], ["Cu", "1b", 0, 0, 0.5]], "relaxed_in": "r²SCAN", "before_relaxation": {"source": "a calculated one from the Alexandria database", "space_group": "P4/mmm", "cell": {"a": 3.606, "c": 7.084}, "sites": [["Mo", "1a", 0, 0, 0], ["Ni", "1c", 0.5, 0.5, 0], ["Ni", "1d", 0.5, 0.5, 0.5], ["Ni", "4i", 0, 0.5, 0.2507], ["Cu", "1b", 0, 0, 0.5]]}}, "values": {"formation_energy_eV_per_atom": -0.007, "energy_above_hull_meV_per_atom": 20, "cohesive_energy_eV_per_atom": 4.69, "band_gap_eV": 0.0, "states_at_fermi_level_per_eV_per_atom": 0.68, "unenhanced_sommerfeld_coefficient_mJ_per_K2_per_mol_of_atoms": 1.61, "density_g_per_cm3": 9.57, "volume_Å3_per_atom": 11.1, "magnetic_order": "ferromagnetic", "kind_of_order_is_decided_in_this_method": false, "net_moment_μB_per_formula_unit": 0.46, "dimensions_of_bonding": 3, "is_polar": false, "nearest_neighbours_Å": {"Ni–Cu": 2.49, "Ni–Ni": 2.49, "Mo–Ni": 2.5}, "neighbours": {"Mo": "12 Ni (8 at 2.50 and 4 at 2.52 Å) [cuboctahedron]", "Ni1": "8 Ni at 2.50 Å and 4 Mo at 2.52 Å [cuboctahedron]", "Ni2": "8 Ni at 2.49 Å and 4 Cu at 2.52 Å [cuboctahedron]", "Ni3": "8 Ni (2 at 2.49, 2 at 2.50 and 4 at 2.52 Å), 2 Cu at 2.49 Å and 2 Mo at 2.50 Å [cuboctahedron]", "Cu": "12 Ni (8 at 2.49 and 4 at 2.52 Å) [cuboctahedron]"}, "shortest_distances_of_other_pairs_Å": {"Mo–Cu": 3.49, "Mo–Mo": 3.57, "Cu–Cu": 3.57}, "lowest_mixture_of_other_formulas": [{"formula": "MoNi3", "space_group": "Pmmn", "share_of_atoms": 0.5, "formation_energy_eV_per_atom": -0.054, "structure_is_from": "the Materials Project"}, {"formula": "Ni", "share_of_atoms": 0.375}, {"formula": "Cu", "share_of_atoms": 0.125}], "energy_above_that_mixture_meV_per_atom": 20}, "notes_on_the_results": {"notes": ["The magnetic order is undecided, since the lowest states are too close to rank with confidence. DFT often gives a metal weak moments that the real one lacks, so this one's may not be real."]}, "run_times": {"relaxation_and_ground_state": ["The learned potential PET-OMat, first guess at the structure, which DFT may not use (8 atoms): 11 s on 4 vCPUs (AMD EPYC).", "r²SCAN single point, 10 runs: from 8 s (8 atoms, 384 k-points, light settings) to 34 s (16 atoms, 196 k-points, spin-polarised, light settings) on 4 vCPUs (AMD EPYC), summing to 3.1 min.", "r²SCAN single point, 3 runs (16 atoms, spin-polarised): from 15 s (192 k-points, light settings) to 66 s (512 k-points) on 16 vCPUs (AMD EPYC), summing to 1.8 min.", "r²SCAN relaxation, 2 runs (spin-polarised): 11 s (8 atoms, 432 k-points, 5 steps) and 56 s (16 atoms, 512 k-points, 4 steps) on 16 vCPUs (AMD EPYC).", "r²SCAN single point, 2 runs (16 atoms, spin-polarised, light settings): 69 s (200 k-points) and 97 s (192 k-points) on 4 vCPUs (AMD EPYC).", "r²SCAN single point, 2 runs (spin-polarised, light settings): 54 s (16 atoms, 250 k-points) and 2.4 min (32 atoms, 108 k-points) on 16 vCPUs (AMD EPYC).", "r²SCAN single point with band energies (8 atoms, 1,024 k-points, bands at 233 k-points, spin-polarised): 17 s on 16 vCPUs (AMD EPYC).", "Together these used 2.1 vCPU-hours."]}}